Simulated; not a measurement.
{"formula": "Ba8P5H", "space_group": "I-4", "property": "spin–orbit splittings at the band edges", "method": {"name": "r²SCAN with spin–orbit coupling", "program": "dft", "known_error": "In our tests on 11 semiconductors with no atom heavier than tellurium, r²SCAN's split-off energies were typically 5% under the measured ones (in Carrier and Wei, arXiv:cond-mat/0403409), while its gaps are usually too narrow, and its spin splittings have had only one test against measurement (Sakano et al., arXiv:1205.3005)."}, "notes": ["The bands, and so the gap, were made self-consistent with spin–orbit coupling, with no atom moved.", "Coordinates of k are in the reciprocal axes of the conventional cell.", "The remaining notes are on the crystal's structure and ground state.", "The gap in r²SCAN+rVV10 is typically 20 to 30% too narrow, by our tests."], "values": {"r²SCAN_gap_without_the_coupling_eV": 1.55, "r²SCAN_gap_with_the_coupling_eV": 1.53, "valence_top_at": "near k = (0.04, 0.17, 0)", "conduction_bottom_at": "near k = (0.02, 0, 0.15)", "valence_spin_splitting_meV": 30, "valence_spin_splitting_coefficient_α_eV_Å": 0.19, "conduction_spin_splitting_meV": 1}, "structure": {"cell": {"a": 9.679, "c": 9.707}, "sites": [["Ba", "8g", 0.0679, 0.3132, 0.9336], ["Ba", "8g", 0.0727, 0.1783, 0.3065], ["P", "2a", 0, 0, 0], ["P", "8g", 0.1279, 0.2461, 0.6234], ["H", "2c", 0, 0.5, 0.25]], "relaxed_in": "r²SCAN+rVV10", "starting_structure": "a calculated one, made by putting other elements into a structure from the Materials Project or the Crystallography Open Database and relaxing it with the learned potential PET-OMat"}, "ground_state": {"method": "r²SCAN+rVV10", "program": "dft", "energy_above_hull_meV_per_atom": 7, "magnetic_order": "none"}, "notes_on_the_results": {"notes": ["Without the coupling, neither edge is a threefold level that lies clear of the other bands, so no split-off energy is given.", "Spins at the valence edge: the band's two branches lie 30 meV apart. The edge lies 0.112 Å⁻¹ from Γ, where time reversal makes them meet, and 15 meV higher than the band there. Near Γ they part by 2αk, with a linear coefficient α of 0.19 eV Å across [0 0 1] and next to nothing along it. The spins turn the opposite way to k as k goes round the point, in Dresselhaus's pattern. Their component along any one axis makes up at most 50% of their squared length, with each direction of k weighted by its splitting squared. Rashba's pattern makes up 0% of the spins' squared length, with the same weights.", "Spins at the conduction edge: the band's two branches lie within 1 meV of each other. The edge lies 0.095 Å⁻¹ from Γ, where time reversal makes them meet, and 24 meV lower than the band there. That is more than the splitting, so the edge has been moved by something else, and no linear coefficient describes it."]}, "run_times": {"this_property": ["r²SCAN single point, 2 runs (14 atoms): 10 s (3×3×3 k-mesh) and 24 s (96 k-points) on 4 vCPUs (Intel Xeon).", "r²SCAN single point with band energies (14 atoms, 3×3×3 k-mesh, bands at 34 k-points): 9 s on 16 vCPUs (AMD EPYC).", "r²SCAN single point with band energies, 2 runs (14 atoms, 3×3×3 k-mesh): 11 s (bands at 3 k-points) and 33 s (bands at 30 k-points) on 4 vCPUs.", "r²SCAN+SOC single point with band energies (14 atoms, 3×3×3 k-mesh, with a search for the band edges over many further k-points): 53 s on 16 vCPUs (AMD EPYC).", "Together these used 22 vCPU-minutes."]}}